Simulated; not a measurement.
{"formula": "Y4SbAs2Se", "space_group": "P2/m", "property": "relaxed structure and formation energy", "method": {"name": "r²SCAN+rVV10", "program": "dft"}, "notes": ["A learned potential took the relaxation's first steps, and DFT finished it. No distortion of lower symmetry was looked for, except any that an order of spins or orbitals brings, so the crystal may be unstable against one.", "The values with spin–orbit coupling rest on a further run, with no atom moved. All the others leave it out.", "The hull is built from a list of measured and predicted phases of these elements, in the same method. Most of those were relaxed by a learned potential and then loosely by DFT, which in a few left the potential's cell as it was.", "In our tests the cohesive energies of 22 transition metals missed by 0.4 eV per atom on average, and a compound carries its elements' errors in proportion.", "The states at the Fermi level are averaged over about 0.1 eV.", "A label such as Y1 counts that element's sites, in the structure's order.", "The formation energy is relative to hcp Y (ferromagnetic in r²SCAN+rVV10, unlike the real metal; the moments lower that metal by about 40 meV per Y atom), rhombohedral Sb, grey As and trigonal Se.", "Our list of phases has no other structure of this formula, so none was compared."], "structure": {"cell": {"a": 7.197, "b": 4.153, "c": 7.237, "beta": 109.28}, "sites": [["Y", "2m", 0.2475, 0, 0.736], ["Y", "2n", 0.2579, 0.5, 0.2651], ["Sb", "1a", 0, 0, 0], ["As", "1f", 0, 0.5, 0.5], ["As", "1g", 0.5, 0, 0.5], ["Se", "1e", 0.5, 0.5, 0]], "relaxed_in": "r²SCAN+rVV10", "before_relaxation": {"source": "a calculated one from the Alexandria database", "space_group": "P2/m", "cell": {"a": 7.234, "b": 4.179, "c": 7.272, "beta": 109.28}, "sites": [["Y", "2m", 0.2476, 0, 0.736], ["Y", "2n", 0.2582, 0.5, 0.2652], ["Sb", "1a", 0, 0, 0], ["As", "1f", 0, 0.5, 0.5], ["As", "1g", 0.5, 0, 0.5], ["Se", "1e", 0.5, 0.5, 0]]}}, "values": {"formation_energy_eV_per_atom": -1.812, "energy_above_hull_meV_per_atom": 18, "cohesive_energy_eV_per_atom": 5.44, "band_gap_eV": 0.0, "states_at_fermi_level_per_eV_per_atom": 0.22, "unenhanced_sommerfeld_coefficient_mJ_per_K2_per_mol_of_atoms": 0.53, "density_g_per_cm3": 5.74, "volume_Å3_per_atom": 25.52, "magnetic_order": "none", "formation_energy_with_spin_orbit_eV_per_atom": -1.813, "band_gap_with_spin_orbit_eV": 0.0, "states_at_fermi_level_with_spin_orbit_per_eV_per_atom": 0.22, "dimensions_of_bonding": 3, "is_polar": false, "nearest_neighbours_Å": {"Y–As": 2.88, "Y–Se": 2.99, "Y–Sb": 3.01}, "neighbours": {"Y1": "3 As (1 at 2.88 and 2 at 2.90 Å), 2 Se at 3.00 Å and 1 Sb at 3.01 Å", "Y2": "3 As (2 at 2.88 and 1 at 2.90 Å), 1 Se at 2.99 Å and 2 Sb at 3.01 Å [YAs₃Se, with angles of 91, 92 and 176°]", "Sb": "6 Y at 3.01 Å [octahedron]", "As1": "6 Y at 2.90 Å", "As2": "6 Y at 2.88 Å", "Se": "6 Y (2 at 2.99 and 4 at 3.00 Å)"}, "shortest_distances_of_other_pairs_Å": {"Y–Y": 3.98}, "lowest_mixture_of_other_formulas": [{"formula": "Y3As2Se", "space_group": "Immm", "share_of_atoms": 0.75, "formation_energy_eV_per_atom": -1.972, "structure_is_from": "OQMD"}, {"formula": "YSb", "space_group": "Fm-3m", "share_of_atoms": 0.25, "formation_energy_eV_per_atom": -1.405, "structure_is_from": "the Materials Project"}], "energy_above_that_mixture_meV_per_atom": 18}, "notes_on_the_results": {"notes": ["Through its 3 As and 2 Se, Y1 shares edges with 8 Y, and corners with 9 Y (Y–As/Se–Y 92 to 180°). Through its 3 As and 1 Se, Y2 shares edges with 5 Y, and corners with 10 Y (Y–As/Se–Y 92 to 180°). That count leaves out Sb.", "No lower state came from starting with parallel spins."], "on_the_method": {"known_error": "On compounds with a large volume per atom in our tests, it missed measured formation enthalpies by 0.06 eV per atom and volumes by 1.7% on average. Its competing phases and elements may have used any of our builds. Put on one zero, their energies agreed within 0.13 meV per atom in nine of ten, but about one magnetic run in fifty ended in another state."}}, "run_times": {"relaxation_and_ground_state": ["The learned potential PET-MAD, first guess at the structure, which DFT may not use (8 atoms): 12 s on 4 vCPUs (AMD EPYC).", "r²SCAN+rVV10 single point, 2 runs (8 atoms): 13 s (48 k-points, spin-polarised) and 13 s (144 k-points, light settings) on 4 vCPUs (AMD EPYC).", "r²SCAN+rVV10 single point, 3 runs (8 atoms): from 8 s (144 k-points, spin-polarised, light settings) to 10 s (420 k-points) on 16 vCPUs (AMD EPYC), summing to 26 s.", "r²SCAN+rVV10 relaxation (8 atoms, 200 k-points, 5 steps): 15 s on 16 vCPUs (AMD EPYC).", "r²SCAN+rVV10 single point with band energies (8 atoms, 240 k-points, bands at 324 k-points): 14 s on 16 vCPUs (AMD EPYC).", "r²SCAN+rVV10 single point with density of states (8 atoms, 96 k-points, 768-point k-mesh for the density of states): 9 s on 16 vCPUs (AMD EPYC).", "r²SCAN+rVV10+SOC single point with density of states (8 atoms, 96 k-points, 768-point k-mesh for the density of states): 35 s on 16 vCPUs (AMD EPYC).", "Together these used 29 vCPU-minutes."]}}